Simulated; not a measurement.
{"formula": "Cs2PdCl4", "space_group": "P4/mmm", "property": "phonon spectrum", "method": {"name": "harmonic phonons by finite displacements in r²SCAN+rVV10", "program": "The DFT code for the forces and phonopy 4.13 for the interpolation, with our own scripts for the force constants and sums", "known_error": "In our tests of r²SCAN on insulators without moments, the highest optical frequency at Γ, without any longitudinal shift, was typically 1.3% from the measured one (91 crystals) and the entropy at 298 K 1.2% (62), with nine in ten within about 6 and 4%, but one soft polar mode was 30% too low."}, "notes": ["The force constants are from frozen waves at 7 distinct wavevectors, on a superlattice that is at least 17 Å across.", "The LO–TO splitting is from Born charges and ε∞ found by perturbation theory with r²SCAN.", "The optical frequencies at Γ are without the shift of the longitudinal modes.", "The sums over the modes are given whether or not the crystal survives to each temperature, and leave out anharmonicity and thermal expansion.", "An instability between the calculated wavevectors could be missed, as could a weak one to a uniform strain.", "The Debye temperature is that of a Debye spectrum with the same mean frequency, and can lie far from the usual one, which rests on the sound waves.", "The dispersion's lines are in the reciprocal axes of the conventional cell, and run from Γ up to the wave that doubles the primitive cell. A point with * is interpolated, which is least sure for the lowest branches, and can make a real mode imaginary. At ζ = 0 the longitudinal modes have their shift for that direction.", "The remaining notes are on the crystal's structure and ground state.", "In our tests on compounds of Rh, Ir, Pd, Pt or Au with oxygen or a halogen, the gap in r²SCAN+rVV10 was typically 30 to 50% narrower than HSE06's, which may itself be too wide."], "caution": "Some of these results are doubtful; see the notes after them.", "values": {"has_imaginary_modes": null, "highest_frequency_cm-1": 326, "optical_frequencies_at_gamma_cm-1": [59, 59, 64, 71, 71, 83, 96, 96, 110, 119, 158, 183, 183, 192, 263, 295, 315, 315], "highest_longitudinal_frequency_at_gamma_cm-1": 326, "frequencies_at_zone_boundary_cm-1": {"M": [8, 41, 41, 49, 60, 60, 63, 64, 77, 104, 104, 118, 122, 157, 185, 185, 186, 268, 294, 317, 317], "A": [19, 39, 43, 43, 47, 58, 79, 79, 79, 107, 107, 112, 127, 158, 182, 182, 186, 267, 292, 312, 312], "Z": [26, 26, 51, 51, 54, 54, 62, 69, 87, 107, 108, 108, 126, 163, 183, 183, 187, 262, 293, 314, 314], "X": [29, 36, 39, 41, 42, 67, 71, 72, 78, 94, 105, 115, 121, 158, 182, 185, 192, 265, 294, 311, 326], "R": [42, 42, 42, 44, 45, 49, 74, 75, 79, 105, 109, 110, 127, 161, 181, 184, 186, 264, 292, 310, 318]}, "dispersion_cm-1": {"(ζ, 0, 0)": {"ζ = 0": [0, 0, 0, 59, 59, 64, 71, 83, 88, 96, 96, 110, 119, 158, 183, 184, 192, 263, 295, 315, 326], "ζ = 1/8*": [8, 10, 14, 57, 60, 62, 71, 81, 87, 96, 98, 111, 120, 158, 183, 184, 192, 263, 295, 315, 326], "ζ = 1/4*": [16, 20, 27, 52, 57, 61, 71, 80, 83, 95, 101, 113, 120, 158, 183, 185, 192, 264, 294, 313, 326], "ζ = 3/8*": [24, 29, 36, 45, 49, 64, 71, 77, 79, 94, 104, 114, 121, 158, 182, 185, 192, 264, 294, 311, 326], "ζ = 1/2": [29, 36, 39, 41, 42, 67, 71, 72, 78, 94, 105, 115, 121, 158, 182, 185, 192, 265, 294, 311, 326]}, "(ζ, ζ, 0)": {"ζ = 0": [0, 0, 0, 59, 59, 64, 71, 83, 88, 96, 96, 110, 119, 158, 183, 184, 192, 263, 295, 315, 326], "ζ = 1/8*": [13, 14, 19, 55, 60, 60, 70, 80, 86, 97, 98, 112, 120, 158, 183, 184, 192, 264, 295, 315, 325], "ζ = 1/4*": [20, 26, 37, 49, 52, 62, 66, 74, 83, 100, 101, 114, 121, 158, 183, 185, 190, 265, 294, 316, 321], "ζ = 3/8*": [16, 36, 44, 47, 52, 62, 64, 67, 79, 103, 103, 117, 122, 157, 183, 185, 188, 267, 294, 316, 318], "ζ = 1/2": [8, 41, 41, 49, 60, 60, 63, 64, 77, 104, 104, 118, 122, 157, 185, 185, 186, 268, 294, 317, 317]}, "(0, 0, ζ)": {"ζ = 0": [0, 0, 0, 59, 59, 64, 71, 71, 96, 96, 97, 110, 119, 172, 183, 183, 192, 263, 295, 315, 315], "ζ = 1/8*": [15, 15, 23, 55, 55, 64, 69, 69, 96, 98, 98, 110, 120, 171, 183, 183, 191, 263, 294, 315, 315], "ζ = 1/4*": [30, 30, 44, 45, 45, 64, 65, 65, 93, 103, 103, 109, 123, 168, 183, 183, 189, 263, 293, 315, 315], "ζ = 3/8*": [32, 32, 42, 42, 60, 60, 61, 63, 89, 106, 106, 107, 125, 165, 183, 183, 188, 263, 293, 315, 315], "ζ = 1/2": [26, 26, 51, 51, 54, 54, 62, 69, 87, 107, 108, 108, 126, 163, 183, 183, 187, 262, 293, 314, 314]}}, "density_of_states": {"bin_width_cm-1": 20, "percent_of_modes": [1, 10, 15, 15, 3, 13, 5, 2, 2, 14, 0, 0, 0, 5, 5, 8, 1]}, "mean_frequency_cm-1": 135, "mean_frequency_by_element_cm-1": {"Cs": 58, "Pd": 149, "Cl": 169}, "debye_temperature_of_the_mean_frequency_K": 258, "widest_gap_cm-1": 70, "branch_groups": [{"branches": 13, "range_cm-1": [0, 127], "kinetic_energy_percent": {"Cs": 46, "Cl": 41, "Pd": 13}}, {"branches": 1, "range_cm-1": [157, 172], "kinetic_energy_percent": {"Cl": 67, "Pd": 30}}, {"branches": 3, "range_cm-1": [181, 192], "kinetic_energy_percent": {"Cl": 95}}, {"branches": 1, "range_cm-1": [262, 268], "kinetic_energy_percent": {"Cl": 100}}, {"branches": 1, "range_cm-1": [292, 295], "kinetic_energy_percent": {"Cl": 100}}, {"branches": 2, "range_cm-1": [310, 326], "kinetic_energy_percent": {"Cl": 56, "Pd": 44}}], "zero_point_energy_meV_per_atom": 25.0, "vibrational_free_energy_meV_per_atom": {"50 K": 23, "100 K": 16, "200 K": -12, "298 K": -51, "600 K": -215, "1000 K": -491}, "vibrational_entropy_J_per_K_mol_atoms": {"50 K": 9.0, "100 K": 19.4, "200 K": 33.6, "298 K": 42.8, "600 K": 59.8, "1000 K": 72.5}, "isochoric_heat_capacity_J_per_K_mol_atoms": {"50 K": 11.7, "100 K": 18.1, "200 K": 22.5, "298 K": 23.7, "600 K": 24.6, "1000 K": 24.8}, "isochoric_specific_heat_at_298_K_J_per_g_K": 0.323, "mean_on_site_force_constant_N_per_m": {"Cs": 32, "Pd": 221, "Cl": 75}, "rms_displacement_along_one_axis_at_298_K_Å": null, "rms_displacement_along_one_axis_at_0_K_Å": null, "rms_displacement_by_axis_at_298_K_Å": null}, "structure": {"cell": {"a": 7.395, "c": 4.604}, "sites": [["Cs", "2e", 0, 0.5, 0.5], ["Pd", "1a", 0, 0, 0], ["Cl", "4j", 0.2218, 0.2218, 0]], "relaxed_in": "r²SCAN+rVV10", "starting_structure": "a measured one from the Crystallography Open Database"}, "ground_state": {"method": "r²SCAN+rVV10", "program": "dft", "energy_above_hull_meV_per_atom": 8, "magnetic_order": "none"}, "notes_on_the_results": {"notes": ["The mode of 8 cm⁻¹ at M is within the calculation's noise of zero, and so might be imaginary.", "The zone's boundary is listed only where a wave doubles the cell. The softest mode there has 83% of its kinetic energy on Cs and 17% on Cl, and moves the atoms mostly perpendicular to c. Cs moves furthest.", "A mode at Γ or on the zone's boundary is too soft, beside the calculation's noise, to be sure of its frequency or that it's real, so the displacements are unsettled and may be far off, and the sums at 50 to 200 K are less sure than the rest.", "The remaining notes are on the crystal's structure and ground state.", "The crystal's relaxation began in space group Cmcm with 14 atoms in the primitive cell, and ended within 0.03 Å of the higher symmetry of space group P4/mmm."]}, "run_times": {"this_property": ["r²SCAN+rVV10 single point (7 atoms, 128 k-points): 10 s on 4 vCPUs (AMD EPYC).", "r²SCAN+rVV10 single point, 28 runs: from 7 s (7 atoms, 128 k-points) to 36 s (28 atoms, 32 k-points) on 16 vCPUs (AMD EPYC), summing to 7.2 min.", "r²SCAN DFPT permittivity and Born charges with their ground state (7 atoms, 54 k-points, further k-points of its own for the field's response): 10 s on 4 vCPUs (AMD EPYC).", "phonopy, phonon spectrum and thermal properties from given force constants (7 atoms): 2 s on 4 vCPUs (AMD EPYC).", "phonopy, phonon density of states from given force constants (7 atoms): 2 s on 4 vCPUs (AMD EPYC).", "phonopy, phonon dispersion from given force constants (7 atoms): 2 s on 4 vCPUs (AMD EPYC).", "Together these used 1.9 vCPU-hours."]}}